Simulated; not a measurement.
{"formula": "MgHgZn2Se4", "space_group": "I-42m", "property": "phonon spectrum", "method": {"name": "harmonic phonons by finite displacements in r²SCAN+rVV10", "program": "The DFT code for the forces and phonopy 4.13 for the interpolation, with our own scripts for the force constants and sums", "known_error": "In our tests of r²SCAN on insulators without moments, the highest optical frequency at Γ, without any longitudinal shift, was typically 1.3% from the measured one (91 crystals) and the entropy at 298 K 1.2% (62), with nine in ten within about 6 and 4%, but one soft polar mode was 30% too low."}, "notes": ["The force constants are from frozen waves at 4 distinct wavevectors, on a superlattice that is at least 11 Å across.", "The LO–TO splitting is from Born charges and ε∞ found by perturbation theory with r²SCAN.", "The optical frequencies at Γ are without the shift of the longitudinal modes.", "The sums over the modes are given whether or not the crystal survives to each temperature, and leave out anharmonicity and thermal expansion.", "An instability between the calculated wavevectors could be missed, as could a weak one to a uniform strain.", "The Debye temperature is that of a Debye spectrum with the same mean frequency, and can lie far from the usual one, which rests on the sound waves.", "The dispersion's lines are in the reciprocal axes of the conventional cell, and run from Γ up to the wave that doubles the primitive cell. A point with * is interpolated, which is least sure for the lowest branches, and can make a real mode imaginary. At ζ = 0 the longitudinal modes have their shift for that direction.", "Wavevectors q are in the reciprocal axes of the conventional cell.", "The values leave out spin–orbit coupling.", "The remaining notes are on the crystal's structure and ground state.", "The gap in r²SCAN+rVV10 is typically 20 to 30% too narrow, by our tests.", "With spin–orbit coupling a gap in r²SCAN+rVV10 is usually too narrow, so it needn't be nearer the real one than the gap without."], "values": {"has_imaginary_modes": false, "highest_frequency_cm-1": 329, "optical_frequencies_at_gamma_cm-1": [41, 41, 53, 75, 88, 88, 151, 151, 168, 174, 177, 187, 193, 193, 196, 203, 203, 206, 282, 282, 314], "highest_longitudinal_frequency_at_gamma_cm-1": 329, "frequencies_at_zone_boundary_cm-1": {"q = (0, 0, 1)": [28, 28, 38, 51, 51, 67, 73, 73, 107, 116, 154, 154, 182, 185, 185, 198, 198, 198, 201, 201, 228, 286, 286, 327], "q = (1/2, 1/2, 0)": [30, 30, 34, 47, 52, 57, 78, 78, 129, 132, 139, 163, 168, 179, 184, 200, 200, 200, 201, 205, 212, 284, 288, 317], "q = (1/2, 0, 1/2)": [34, 37, 38, 60, 72, 73, 79, 82, 106, 126, 153, 154, 171, 176, 177, 190, 191, 202, 203, 220, 220, 287, 294, 309]}, "dispersion_cm-1": {"(ζ, 0, 0)": {"ζ = 0": [0, 0, 0, 41, 42, 53, 75, 88, 89, 151, 157, 168, 174, 177, 187, 193, 195, 196, 203, 206, 221, 282, 301, 314], "ζ = 1/4*": [26, 29, 37, 52, 55, 56, 72, 87, 88, 145, 153, 169, 170, 176, 182, 192, 192, 197, 203, 212, 223, 284, 299, 311], "ζ = 1/2*": [35, 36, 38, 61, 67, 75, 80, 83, 102, 133, 142, 162, 172, 176, 176, 189, 192, 203, 204, 217, 221, 287, 295, 309], "ζ = 3/4*": [33, 34, 39, 60, 65, 68, 70, 78, 115, 119, 147, 158, 173, 179, 181, 192, 200, 201, 205, 211, 221, 286, 290, 318], "ζ = 1": [28, 28, 38, 51, 51, 67, 73, 73, 107, 116, 154, 154, 182, 185, 185, 198, 198, 198, 201, 201, 228, 286, 286, 327]}, "(ζ, ζ, 0)": {"ζ = 0": [0, 0, 0, 41, 42, 53, 75, 88, 89, 151, 157, 168, 174, 177, 187, 193, 195, 196, 203, 206, 221, 282, 301, 314], "ζ = 1/8*": [17, 24, 33, 42, 50, 54, 73, 86, 89, 146, 156, 169, 173, 176, 184, 193, 194, 197, 203, 208, 222, 283, 300, 312], "ζ = 1/4*": [28, 37, 39, 46, 61, 68, 79, 79, 88, 140, 150, 167, 174, 175, 180, 192, 195, 200, 202, 209, 221, 285, 295, 311], "ζ = 3/8*": [31, 34, 36, 49, 60, 63, 73, 81, 110, 139, 143, 163, 173, 176, 182, 195, 198, 201, 203, 205, 216, 287, 288, 315], "ζ = 1/2": [30, 30, 34, 47, 52, 57, 78, 78, 129, 132, 139, 163, 168, 179, 184, 200, 200, 200, 201, 205, 212, 284, 288, 317]}, "(0, 0, ζ)": {"ζ = 0": [0, 0, 0, 41, 41, 57, 75, 88, 88, 151, 151, 168, 177, 177, 187, 193, 193, 203, 203, 206, 220, 282, 282, 329], "ζ = 1/4*": [14, 14, 26, 41, 41, 57, 74, 86, 86, 151, 151, 166, 172, 177, 189, 194, 194, 203, 203, 205, 221, 283, 283, 329], "ζ = 1/2*": [24, 24, 41, 43, 43, 66, 72, 81, 81, 152, 153, 153, 174, 180, 190, 196, 196, 202, 202, 203, 224, 284, 284, 328], "ζ = 3/4*": [28, 28, 40, 48, 48, 69, 75, 75, 88, 134, 154, 154, 178, 183, 188, 197, 197, 200, 201, 201, 227, 285, 285, 327], "ζ = 1": [28, 28, 38, 51, 51, 67, 73, 73, 107, 116, 154, 154, 182, 185, 185, 198, 198, 198, 201, 201, 228, 286, 286, 327]}}, "density_of_states": {"bin_width_cm-1": 20, "percent_of_modes": [0, 12, 5, 13, 4, 2, 4, 8, 11, 11, 14, 2, 0, 0, 8, 4, 0]}, "mean_frequency_cm-1": 151, "mean_frequency_by_element_cm-1": {"Mg": 257, "Hg": 62, "Zn": 142, "Se": 152}, "debye_temperature_of_the_mean_frequency_K": 290, "widest_gap_cm-1": 54, "branch_groups": [{"branches": 21, "range_cm-1": [0, 228], "kinetic_energy_percent": {"Se": 54, "Zn": 28, "Hg": 14}}, {"branches": 2, "range_cm-1": [282, 301], "kinetic_energy_percent": {"Mg": 79, "Se": 21}}, {"branches": 1, "range_cm-1": [308, 329], "kinetic_energy_percent": {"Mg": 81, "Se": 18}}], "zero_point_energy_meV_per_atom": 28.1, "vibrational_free_energy_meV_per_atom": {"50 K": 27, "100 K": 21, "200 K": -3, "298 K": -38, "600 K": -188, "1000 K": -446}, "vibrational_entropy_J_per_K_mol_atoms": {"50 K": 6.7, "100 K": 15.7, "200 K": 29.4, "298 K": 38.5, "600 K": 55.5, "1000 K": 68.1}, "isochoric_heat_capacity_J_per_K_mol_atoms": {"50 K": 9.2, "100 K": 16.8, "200 K": 22.1, "298 K": 23.6, "600 K": 24.6, "1000 K": 24.8}, "isochoric_specific_heat_at_298_K_J_per_g_K": 0.281, "mean_on_site_force_constant_N_per_m": {"Mg": 104, "Hg": 76, "Zn": 94, "Se": 127}, "rms_displacement_along_one_axis_at_298_K_Å": {"Mg": 0.122, "Hg": 0.155, "Zn": 0.124, "Se": 0.111}, "rms_displacement_along_one_axis_at_0_K_Å": {"Mg": 0.06, "Hg": 0.045, "Zn": 0.05, "Se": 0.044}, "rms_displacement_by_axis_at_298_K_Å": {"Mg": {"c": 0.117, "perpendicular to c": 0.124}, "Hg": {"c": 0.144, "perpendicular to c": 0.16}, "Zn": {"c": 0.124, "perpendicular to c": 0.124}, "Se": {"c": 0.109, "perpendicular to c": 0.112}}}, "structure": {"cell": {"a": 5.789, "c": 11.845}, "sites": [["Mg", "2a", 0, 0, 0], ["Hg", "2b", 0, 0, 0.5], ["Zn", "4d", 0, 0.5, 0.25], ["Se", "8i", 0.2421, 0.2421, 0.1352]], "relaxed_in": "r²SCAN+rVV10", "starting_structure": "a calculated one from the Alexandria database"}, "ground_state": {"method": "r²SCAN+rVV10", "program": "dft", "energy_above_hull_meV_per_atom": 29, "magnetic_order": "none"}, "notes_on_the_results": {"notes": ["The zone's boundary is listed only where a wave doubles the cell. The softest mode there has 75% of its kinetic energy on Hg and 19% on Se, and moves the atoms mostly perpendicular to c. Hg moves furthest."]}, "run_times": {"this_property": ["r²SCAN+rVV10 single point, 11 runs (8 atoms, 128 k-points): 21 to 35 s each on 4 vCPUs (AMD EPYC), summing to 5.6 min.", "r²SCAN+rVV10 single point, 24 runs (16 atoms, 64 k-points): 20 to 26 s each on 16 vCPUs (AMD EPYC), summing to 9.1 min.", "r²SCAN DFPT permittivity and Born charges with their ground state (8 atoms, 147 k-points, further k-points of its own for the field's response): 34 s on 16 vCPUs (AMD EPYC).", "phonopy, phonon spectrum and thermal properties from given force constants (8 atoms): 2 s on 4 vCPUs (Intel Xeon).", "phonopy, phonon density of states from given force constants (8 atoms): 1 s on 4 vCPUs (Intel Xeon).", "phonopy, phonon dispersion from given force constants (8 atoms): 1 s on 4 vCPUs (Intel Xeon).", "Together these used 3.0 vCPU-hours."]}}